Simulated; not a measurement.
{"formula": "Ta4PtSi", "space_group": "P4/mcc", "property": "orbital make-up of the electronic states", "method": {"name": "r²SCAN, with Löwdin's projections of the states", "program": "our DFT code", "known_error": "In our tests on 61 crystals, our DFT code and VASP agreed within 0.05 eV on a centre and 1 point on a share nine times in ten, but another choice of orbitals often changes a share by 10 to 60% of itself, and typically moves a centre by 0.1 eV, or by 0.3 for an early metal's d and 0.7 for a metal's p."}, "notes": ["Our DFT code projects the states on free atoms' orbitals, made orthogonal by Löwdin's method, and our own script averages over energy, so counts and shares are approximate.", "A shell's centre is the mean energy of the middle 80% of its filled states, over all its element's atoms, and its marks are the means around their 10% and 90% points. Its count includes its share of the bonds, so a formally empty shell has one too.", "Energies are from the Fermi level, and states are counted down to −12 eV, or −17 for Ta 5d and Si 3p. A shell may have gaps between its marks, so its centre is a mean and needn't be a level. Weight in a distant band can pull a mark far out, and the centre too.", "Densities of states are of both spins, and are converged to about 5%, except beside narrow peaks and in dips. Those at the Fermi level are averaged over about 0.1 eV, so beside a steep edge they take in its tail.", "The rest of the states lies in shells that aren't named, such as most elements' outer s, or in no orbital, as between the atoms. Most metals' empty p shells aren't projected on, so their neighbours' counts and shares take in part of that weight.", "These states are calculated without spin–orbit coupling, which would split Pt 5d and Ta 5d."], "values": {"filled_shells": {"Ta 5d": {"electrons_per_atom": 4.0, "centre_eV": -2.36, "lower_mark_eV": -5.7, "upper_mark_eV": -0.5}, "Pt 5d": {"electrons_per_atom": 8.6, "centre_eV": -4.91, "lower_mark_eV": -6.6, "upper_mark_eV": -2.4}, "Si 3p": {"electrons_per_atom": 3.0, "centre_eV": -4.38, "lower_mark_eV": -8.1, "upper_mark_eV": -1.8}}, "states_at_the_fermi_level_per_eV_per_atom": 0.87, "mean_states_per_eV_per_atom_in_ranges_from_the_fermi_level": {"−1.5 to 0 eV": 0.79, "−0.3 to 0 eV": 0.74, "0 to 0.3 eV": 0.72, "0 to 1.5 eV": 0.54}, "shares_at_the_fermi_level_percent": {"Ta 5d": 84, "Pt 5d": 5, "Si 3p": 1, "the rest": 10}, "states_at_the_fermi_level_per_eV_per_atom_of_its_element": {"Ta 5d": 1.1, "Pt 5d": 0.24, "Si 3p": 0.071}}, "structure": {"cell": {"a": 6.297, "c": 5.089}, "sites": [["Ta", "8m", 0.1635, 0.3467, 0], ["Pt", "2a", 0, 0, 0.25], ["Si", "2c", 0.5, 0.5, 0.25]], "relaxed_in": "r²SCAN", "starting_structure": "a calculated one from the Alexandria database"}, "ground_state": {"method": "r²SCAN", "program": "our DFT code", "energy_above_hull_meV_per_atom": 64, "magnetic_order": "none"}, "notes_on_the_results": {"notes": ["Within 1.5 eV of the Fermi level the density of states, per eV and atom and averaged over about 0.1 eV, is highest (1.26) at −1.40 eV. It stays above half of that from −2.18 to −0.53 eV, which reaches beyond those 1.5 eV. Within 1.5 eV of the Fermi level it is lowest (0.27) at +0.95 eV."]}, "run_times": {"this_property": ["Our DFT code, r²SCAN single point with density of states (12 atoms, 252 k-points, 1,573-point k-mesh for the density of states): 19 s on 16 vCPUs (AMD EPYC)."]}}